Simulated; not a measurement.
{"formula": "InCrTeO6", "space_group": "P-31c", "property": "lattice thermal conductivity", "of": {"temperature_K": 600}, "method": {"name": "the phonons' Boltzmann equation with three-phonon, four-phonon and isotope scattering but none by spins, and wave-like tunnelling between branches, on forces from r²SCAN+U", "program": "The DFT code, phono3py 4.13 and FourPhonon 1.3, with our own scripts for the force constants", "known_error": "In our test of r²SCAN near 300 K on 44 crystals that are bonded in three dimensions, it lay typically 13% above single crystals' measured values and 50% above polycrystals', and one in ten was off by a factor of 2. None of those was a metal or a magnet, or held hydrogen."}, "notes": ["The crystal is taken as perfectly ordered, and any mixing of its elements on one kind of site, as in a solid solution, would usually lower the conductivity, and greatly if their masses differ widely.", "The conductivity is a mean over directions, for the perfect lattice as it is at 0 K, whether or not that survives to this temperature.", "The force constants were fitted to the forces in 40 randomly displaced supercells, with Born charges found by perturbation theory with PBEsol+U, on the crystal as relaxed in that, with a U of 2.8 eV on Cr.", "The strongest bonds set the cubic forces' share, which says little of a loosely held atom.", "The carriers' medians are weighted by the heat that each mode carries, and that of the free path needn't be the product of the other two. These medians follow whichever modes still carry the heat, so more scattering can raise them.", "Branches are counted from the lowest at each wavevector.", "The phonons' mesh has 405 wavevectors, and a listed mode's share of the heat is that of all its equivalent wavevectors together. The modes nearest Γ also stand for the longer waves that the mesh misses, so their shares, and those of the lowest frequencies, depend on the mesh.", "Tunnelling between branches is in the conductivity, and is left out of the shares of the heat and of the medians.", "The heat capacity and the diffusivity too are the vibrations' alone.", "Wavevectors q are in the reciprocal axes of the conventional cell.", "The values leave out spin–orbit coupling.", "The remaining notes are on the crystal's structure and ground state.", "In our tests on oxides, the gap in r²SCAN with a U missed measured ones by 0.5 eV on average, and was about as often too wide as too narrow.", "r²SCAN+U can choose the wrong magnetic order, or give one to a crystal that really has none."], "values": {"conductivity_W_per_m_K": 8.0, "conductivity_by_axis_W_per_m_K": {"a": 8.6, "b": 8.6, "c": 6.8}, "isotopically_pure_conductivity_W_per_m_K": 8.1, "conductivity_in_100_nm_grains_W_per_m_K": 5.4, "conductivity_by_axis_within_one_100_nm_grain_W_per_m_K": {"a": 5.6, "b": 5.6, "c": 4.8}, "frequency_below_which_heat_is_carried_in_100_nm_grains_cm-1": {"50%": 97, "90%": 255}, "percent_of_heat_by_the_lowest_three_branches_in_100_nm_grains": 61, "lattice_thermal_diffusivity_mm2_per_s": 2.4, "isochoric_heat_capacity_MJ_per_m3_K": 3.3, "heat_carriers": {"median_free_path_nm": 35, "median_speed_km_per_s": 3.4, "median_lifetime_ps": 9.9, "percent_of_heat_capacity_that_carries_half_the_heat": 0.79}, "frequency_below_which_heat_is_carried_cm-1": {"50%": 74, "90%": 186}, "percent_of_heat_by_frequency_cm-1": {"0 to 50": 18, "50 to 100": 48, "100 to 150": 21, "150 to 200": 4, "200 to 250": 2, "250 to 300": 2, "over 300": 5}, "percent_of_heat_by_branch": {"1": 22, "2": 21, "3": 28, "4": 6, "5": 7, "6": 2, "7 to 54": 13}, "modes_that_carry_the_most_heat": [{"branch": 3, "at": "q = (1/9, 0, 0)", "equivalent_wavevectors": 6, "frequency_cm-1": 61, "speed_km_per_s": 7.1, "lifetime_ps": 31, "percent_of_heat": 11.2}, {"branch": 3, "at": "q = (1/9, 0, 1/5)", "equivalent_wavevectors": 12, "frequency_cm-1": 74, "speed_km_per_s": 6.5, "lifetime_ps": 12, "percent_of_heat": 6.0}, {"branch": 1, "at": "q = (1/9, 0, 1/5)", "equivalent_wavevectors": 12, "frequency_cm-1": 38, "speed_km_per_s": 3.3, "lifetime_ps": 41, "percent_of_heat": 5.5}, {"branch": 2, "at": "q = (1/9, 0, 0)", "equivalent_wavevectors": 6, "frequency_cm-1": 33, "speed_km_per_s": 3.9, "lifetime_ps": 36, "percent_of_heat": 4.0}, {"branch": 3, "at": "q = (0, 0, 1/5)", "equivalent_wavevectors": 2, "frequency_cm-1": 42, "speed_km_per_s": 5.7, "lifetime_ps": 37, "percent_of_heat": 2.8}, {"branch": 2, "at": "q = (1/9, 0, 1/5)", "equivalent_wavevectors": 12, "frequency_cm-1": 42, "speed_km_per_s": 3.7, "lifetime_ps": 16, "percent_of_heat": 2.7}, {"branch": 1, "at": "q = (1/9, 0, 2/5)", "equivalent_wavevectors": 12, "frequency_cm-1": 57, "speed_km_per_s": 3.1, "lifetime_ps": 26, "percent_of_heat": 2.5}, {"branch": 1, "at": "q = (1/9, 0, 0)", "equivalent_wavevectors": 6, "frequency_cm-1": 31, "speed_km_per_s": 3.7, "lifetime_ps": 18, "percent_of_heat": 1.8}], "heat_capacity_weighted_anharmonic_linewidth_percent_of_frequency": 1.7, "cubic_forces_at_classical_thermal_displacements_percent_of_harmonic": 18, "four_phonon_percent_of_heat_carrying_phonons_scattering": 6, "tunnelling_percent_of_conductivity": 5}, "structure": {"cell": {"a": 5.097, "c": 9.161}, "sites": [["In", "2b", 0, 0, 0], ["Cr", "2c", "1/3", "2/3", 0.25], ["Te", "2d", "2/3", "1/3", 0.25], ["O", "12i", 0.0077, 0.3594, 0.6351]], "relaxed_in": "r²SCAN+U (U = 1 eV on Cr)", "starting_structure": "a calculated one from the Open Quantum Materials Database"}, "ground_state": {"method": "r²SCAN+U", "program": "dft", "energy_above_hull_meV_per_atom": 13, "magnetic_order": "antiferromagnetic"}, "notes_on_the_results": {"notes": ["The forces are those of the antiferromagnetic state that was calculated, at 0 K. Its spins then have less symmetry than the crystal, so the fit averages the force constants over their domains, and misses the harmonic forces by 0.9%. Heat that the spins carry is left out, and so is their scattering of phonons. That scattering would lower the lattice's part, above all where the spins are disordered. In our test at 300 K, MnF₂, MnO and MnTe, and NiO and Fe₂O₃ with a U, came out at 0.7 to 1.4 times their measured conductivities, but Cr₂O₃ at 3.4 times.", "The conductivity would be 6% higher without four-phonon scattering, and unchanged in the relaxation-time approximation.", "Our own correction for the longest sound waves, which phono3py's mesh samples poorly, gives 14% of the conductivity.", "The grains' walls are taken to scatter every phonon. The conductivity in grains includes 0.44 W/(m K) of tunnelling, which was calculated again with the walls' scattering added to the modes' widths. The values by axis within one grain include tunnelling.", "Tunnelling isn't calculated again for the mean values without four-phonon scattering and with one isotope of each element, but is held at 0.44 W/(m K).", "By the fitted force constants, the lowest optical mode at Γ is 112 cm⁻¹, moving the atoms mostly perpendicular to c, with 49% of its kinetic energy on Te, 31% on O and 20% on Cr; and the lowest mode of the waves that double the cell, at A, is 65 cm⁻¹, moving the atoms mostly perpendicular to c, with 34% of its kinetic energy on Te, 27% on In, 24% on O and 14% on Cr. A mode can be low because its atoms are heavy, so these shares needn't show which atom is held most loosely.", "A separate calculation of its harmonic spectrum, by frozen waves, found no imaginary mode at its own wavevectors."]}, "run_times": {"this_property": ["Drawing of randomly displaced supercells: 2 s on 4 vCPUs (AMD EPYC).", "r²SCAN+U single point, 44 runs (spin-polarised): from 49 s (144 atoms, 4 k-points) to 3.6 min (180 atoms, 9 k-points) on 16 vCPUs, summing to 63 min.", "PBEsol+U single point (36 atoms, 24 k-points, spin-polarised): 23 s on 4 vCPUs (AMD EPYC).", "PBEsol+U single point (36 atoms, 90 k-points, spin-polarised): 17 s on 16 vCPUs (AMD EPYC).", "PBEsol+U relaxation (36 atoms, 24 k-points, spin-polarised, 6 steps): 20 s on 16 vCPUs (AMD EPYC).", "PBEsol+U single point with band energies, 2 runs (36 atoms, 90 k-points, spin-polarised): 21 s (bands at 10 k-points) and 47 s (bands at 47 k-points) on 16 vCPUs (AMD EPYC).", "PBEsol+U DFPT permittivity and Born charges with their ground state (36 atoms, 54 k-points, further k-points of its own for the field's response, spin-polarised): 2.5 min on 16 vCPUs (AMD EPYC).", "phono3py and FourPhonon, phonon Boltzmann transport with three-phonon scattering and randomly sampled four-phonon processes, after a fit of force constants to given forces (18 atoms, 405 three-phonon q-points): 5.2 min on 16 vCPUs (AMD EPYC).", "Together these used 19 vCPU-hours."]}}